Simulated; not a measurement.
{"formula": "GeSi2S6", "space_group": "C2/c", "property": "surface energy and band edges", "of": {"face": "(0 2 1)", "termination": "SiS, with S at 0.40 Å beneath it as cut"}, "method": {"name": "r²SCAN on a slab", "program": "dft"}, "notes": ["The cut parts a slightly buckled plane of atoms, and a face that ends in the whole plane can have very different values.", "The cut breaks 3.9 Si–S (2.14 to 2.16 Å) bonds per nm², for the two new faces together.", "The slab is bare and stoichiometric. A learned potential (PET-OMat) chose its cut and starting positions, from which r²SCAN relaxed it, with its middle held.", "The remaining notes are on the crystal's structure and ground state.", "The gap in r²SCAN is typically 20 to 30% too narrow, by our tests."], "caution": "Some of these results are doubtful; see the notes after them.", "values": {"surface_energy_J_per_m2": null, "ionisation_energy_eV": null, "electron_affinity_eV": null}, "structure": {"cell": {"a": 12.438, "b": 12.749, "c": 5.824, "beta": 116.71}, "sites": [["Ge", "4e", 0, 0.2118, 0.25], ["Si", "8f", 0.2203, 0.4191, 0.3531], ["S", "8f", 0.0993, 0.1031, 0.5835], ["S", "8f", 0.1194, 0.2913, 0.1137], ["S", "8f", 0.1698, 0.4324, 0.6561]], "relaxed_in": "r²SCAN", "starting_structure": "a calculated one from the Alexandria database", "slab": {"atoms": 90, "thickness_A": 20.2, "surface_cell": {"a": 8.98, "b": 12.07, "gamma": 70.7}}}, "ground_state": {"method": "r²SCAN", "program": "dft", "energy_above_hull_meV_per_atom": 64, "magnetic_order": "none"}, "notes_on_the_results": {"notes": ["More than 3.5 Å below the face, neighbouring atoms move 0.6 Å against each other as the slab relaxes, so it may no longer be a piece of this crystal. So its figures are unreliable, and none is given as a value."], "on_the_method": {"known_error": "None applies, since it gives no value."}}, "run_times": {"this_property": ["The learned potential PET-OMat, first guess at the structure, which DFT may not use (18 atoms): 15 s on 4 vCPUs (Intel Xeon).", "The learned potential PET-OMat, screening and relaxations of candidate slabs, 3 runs (at most 128 atoms): from 92 s (1 face) to 7.5 min (15 faces) on 16 vCPUs, summing to 11 min.", "r²SCAN relaxation in a fixed cell, 5 runs (cell with vacuum): from 19 s (36 atoms, 4 k-points, 6 steps) to 1.9 min (90 atoms, 4 k-points, 16 steps) on 16 vCPUs (Intel Xeon), summing to 4.0 min.", "r²SCAN single point, 8 runs: from 9 s (36 atoms, 4 k-points, cell with vacuum) to 83 s (90 atoms, 12 k-points, cell with vacuum) on 16 vCPUs (Intel Xeon), summing to 3.7 min.", "r²SCAN single point, 2 runs (18 atoms): 15 s (36 k-points) and 17 s (45 k-points) on 4 vCPUs (Intel Xeon).", "r²SCAN single point with band energies, 2 runs (cell with vacuum): 68 s (54 atoms, 9 k-points, bands at 20 k-points) and 3.3 min (90 atoms, 12 k-points, bands at 17 k-points) on 16 vCPUs (Intel Xeon).", "r²SCAN single point with band energies, 2 runs (18 atoms, bands at 1 k-point): 10 s (18 k-points) and 13 s (24 k-points) on 4 vCPUs (Intel Xeon).", "HSE06 single point with band energies (18 atoms, 24 k-points, bands at 1 k-point): 23 s on 16 vCPUs (AMD EPYC).", "HSE06 single point (36 atoms, 4 k-points, cell with vacuum): 47 s on 16 vCPUs (Intel Xeon).", "Together these used 6.5 vCPU-hours.", "These runs were for 3 cuts of its faces together."]}}